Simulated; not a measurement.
{"formula": "ZrO2", "space_group": "Pbca", "property": "electric field gradients and quadrupole couplings", "method": {"name": "r²SCAN", "program": "dft", "known_error": "In our tests on 74 crystals, 83 quadrupole couplings of various elements lay typically 10% from the measured ones, and within 25% four times in five, though small ones can be far off."}, "notes": ["The gradients are for atoms at rest. Vzz is the tensor's principal value of largest size. A coupling is the size of eQVzz/h, for the isotope's tabulated quadrupole moment Q (Stone, IAEA, INDC(NDS)-0833, 2021). A site's number counts its element's sites in the structure's order.", "The remaining notes are on the crystal's structure and ground state.", "The gap in r²SCAN is typically 20 to 30% too narrow, by our tests."], "caution": "Some of these results are doubtful; see the notes after them.", "values": {"sites": {"Zr": {"Vzz_1e21_V_per_m2": 5.17, "asymmetry": 0.13, "isotope": "91Zr", "quadrupole_coupling_size_MHz": 22.0, "highest_NQR_line_MHz": 6.58}, "O1": {"Vzz_1e21_V_per_m2": -1.37, "asymmetry": 0.85, "Vzz_axis": "at 62° to its shortest bond (to Zr)", "isotope": "17O", "quadrupole_coupling_size_MHz": 0.85, "highest_NQR_line_MHz": 0.23}, "O2": {"Vzz_1e21_V_per_m2": -2.61, "asymmetry": 0.59, "Vzz_axis": "at 73° to its shortest bond (to Zr)", "isotope": "17O", "quadrupole_coupling_size_MHz": 1.61, "highest_NQR_line_MHz": 0.457}}}, "structure": {"cell": {"a": 5.099, "b": 10.092, "c": 5.27}, "sites": [["Zr", "8c", 0.247, 0.1155, 0.0342], ["O", "8c", 0.0022, 0.0222, 0.7388], ["O", "8c", 0.1277, 0.7104, 0.3742]], "relaxed_in": "r²SCAN", "starting_structure": "a calculated one from the Materials Project"}, "ground_state": {"method": "r²SCAN", "program": "dft", "energy_above_hull_meV_per_atom": 13, "magnetic_order": "none"}, "notes_on_the_results": {"notes": ["By Löwdin's projections, O1's p orbital along the axis of Vzz holds 1.68 electrons, and the two across it 1.66 each on average; O2's p orbital along the axis of Vzz holds 1.72 electrons, and the two across it 1.64 each on average. These counts move charge from anions to cations, so they compare only between sites with like neighbours, and to about 0.03 electron. So small an imbalance says little about the gradient.", "Where the asymmetry is near 1, Vzz's sign and axis say little.", "The remaining notes are on the crystal's structure and ground state.", "The crystal lies 13 meV per atom above another structure of this formula, a measured one (COD 2300296) in space group P2_1/c."]}, "run_times": {"this_property": ["r²SCAN single point with electric field gradients (24 atoms, 144 k-points): 14 s on 4 vCPUs (AMD EPYC).", "r²SCAN single point (24 atoms, 144 k-points): 14 s on 4 vCPUs (AMD EPYC).", "Together these used 1.9 vCPU-minutes."]}}